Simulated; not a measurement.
{"formula": "Sr3In2F12", "space_group": "P4/mbm", "property": "electric field gradients and quadrupole couplings", "method": {"name": "r²SCAN", "program": "dft", "known_error": "In our tests on 74 crystals, 83 quadrupole couplings of various elements lay typically 10% from the measured ones, and within 25% four times in five, though small ones can be far off."}, "notes": ["The gradients are for atoms at rest. Vzz is the tensor's principal value of largest size. A coupling is the size of eQVzz/h, for the isotope's tabulated quadrupole moment Q (Stone, IAEA, INDC(NDS)-0833, 2021). A site's number counts its element's sites in the structure's order.", "Spin–orbit coupling is left out, which can move the gradients at and beside In. In our tests it moved some heavy elements' by next to nothing, and Bi's in Bi₂Se₃ by over half.", "The remaining notes are on the crystal's structure and ground state.", "The gap of a halide in r²SCAN is typically 25 to 35% too narrow, by our tests."], "structure": {"cell": {"a": 9.121, "c": 5.453}, "sites": [["Sr", "2a", 0, 0, 0], ["Sr", "4h", 0.1786, 0.6786, 0.5], ["In", "4g", 0.3647, 0.8647, 0], ["F", "4f", 0, 0.5, 0.2384], ["F", "4g", 0.1949, 0.6949, 0], ["F", "16l", 0.0587, 0.2162, 0.264]], "relaxed_in": "r²SCAN", "starting_structure": "a calculated one from the Open Quantum Materials Database"}, "values": {"sites": {"Sr1": {"Vzz_1e21_V_per_m2": -0.54, "asymmetry": 0.0, "isotope": "87Sr", "quadrupole_coupling_size_MHz": 4.02, "highest_NQR_line_MHz": 0.669}, "Sr2": {"Vzz_1e21_V_per_m2": 1.86, "asymmetry": 0.3, "isotope": "87Sr", "quadrupole_coupling_size_MHz": 13.7, "highest_NQR_line_MHz": 2.26}, "In": {"Vzz_1e21_V_per_m2": -4.94, "asymmetry": 0.65, "Vzz_axis": "along c", "isotope": "115In", "quadrupole_coupling_size_MHz": 92.2, "highest_NQR_line_MHz": 14.8}, "F1": {"Vzz_1e21_V_per_m2": -4.76, "asymmetry": 0.44}, "F2": {"Vzz_1e21_V_per_m2": 5.11, "asymmetry": 0.56}, "F3": {"Vzz_1e21_V_per_m2": 5.75, "asymmetry": 0.12}}}, "ground_state": {"method": "r²SCAN", "program": "dft", "energy_above_hull_meV_per_atom": 16, "magnetic_order": "none"}, "notes_on_the_results": {"notes": ["By Löwdin's projections, In's p orbital along the axis of Vzz holds 0.35 electrons, and the two across it 0.34 each on average. These counts move charge from anions to cations, so they compare only between sites with like neighbours, and to about 0.03 electron. In our tests an imbalance of under 0.2 electron followed the gradient poorly."]}, "run_times": {"this_property": ["r²SCAN single point with electric field gradients (34 atoms, 80 k-points): 27 s on 4 vCPUs (AMD EPYC).", "r²SCAN single point (34 atoms, 80 k-points): 38 s on 4 vCPUs (AMD EPYC).", "Together these used 4.3 vCPU-minutes."]}}